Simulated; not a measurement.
{"formula": "Ca12Al14O33", "space_group": "I-4", "property": "orbital make-up of the electronic states", "method": {"name": "r²SCAN, with Löwdin's projections of the states", "program": "our DFT code", "known_error": "In our tests on 61 crystals, our DFT code and VASP agreed within 0.05 eV on a centre and 1 point on a share nine times in ten, but another choice of orbitals often changes a share by 10 to 60% of itself, and typically moves a centre by 0.1 eV, or by 0.3 for an early metal's d and 0.7 for a metal's p."}, "notes": ["Our DFT code projects the states on free atoms' orbitals, made orthogonal by Löwdin's method, and our own script averages over energy, so counts and shares are approximate.", "A shell's centre is the mean energy of the middle 80% of its filled states, over all its element's atoms, and its marks are the means around their 10% and 90% points. Its count includes its share of the bonds, so a formally empty shell has one too.", "What a shell has below the lowest energy that is counted, as in the 2s bands of N, O and F, is left out, so its count can be short.", "Energies are from the valence-band top, and states are counted down to −12 eV. A shell may have gaps between its marks, so its centre is a mean and needn't be a level. Weight in a distant band can pull a mark far out, and the centre too.", "The shares of the highest filled and the lowest empty state are means over any states that are degenerate with them. Those within 0.3 eV can differ, since a flatter band nearby can outweigh that state.", "The empty d shell of Ca is projected on for the shares, and not for the counts.", "The d shell of Ca is wide enough to take in part of the neighbours' states, so its weight in the filled states can be too high.", "The remaining notes are on the crystal's structure and ground state.", "The gap in r²SCAN is typically 20 to 30% too narrow, by our tests."], "caution": "Some of these results are doubtful; see the notes after them.", "values": {"filled_shells": {"Al 3p": {"electrons_per_atom": 0.7, "centre_eV": -4.66, "lower_mark_eV": -6.1, "upper_mark_eV": -3.0}, "O 2p": {"electrons_per_atom": 5.3, "centre_eV": -3.61, "lower_mark_eV": -5.9, "upper_mark_eV": -2.2}}, "shares_within_0.3_eV_of_the_valence_band_top_percent": {"O 2p": 87, "Ca 3d": 10, "Al 3p": 1, "the rest": 2}, "shares_within_0.3_eV_of_the_conduction_band_bottom_percent": {"Ca 3d": 12, "O 2p": 5, "Al 3p": 5, "the rest": 78}, "shares_of_the_highest_filled_state_percent": {"O 2p": 87, "Ca 3d": 10, "Al 3p": 1, "the rest": 2}, "shares_of_the_lowest_empty_state_percent": {"Ca 3d": 11, "Al 3p": 3, "O 2p": 2, "the rest": 84}}, "structure": {"cell": {"a": 12.002, "c": 11.903}, "sites": [["Ca", "4e", 0, 0, 0.3213], ["Ca", "4f", 0, 0.5, 0.5144], ["Ca", "8g", 0.1113, 0.2468, 0.1227], ["Ca", "8g", 0.1353, 0.7543, 0.6232], ["Al", "2a", 0, 0, 0], ["Al", "2c", 0, 0.5, 0.25], ["Al", "8g", 0.0165, 0.7691, 0.8566], ["Al", "8g", 0.0182, 0.7304, 0.3925], ["Al", "8g", 0.1259, 0.2504, 0.6256], ["O", "2b", 0, 0, 0.5], ["O", "8g", 0.0353, 0.192, 0.7232], ["O", "8g", 0.0373, 0.308, 0.5249], ["O", "8g", 0.058, 0.5972, 0.3411], ["O", "8g", 0.0593, 0.8932, 0.9207], ["O", "8g", 0.0675, 0.3181, 0.9364], ["O", "8g", 0.0691, 0.1938, 0.3068], ["O", "8g", 0.1473, 0.7114, 0.816], ["O", "8g", 0.1534, 0.7797, 0.4273]], "relaxed_in": "r²SCAN", "starting_structure": "a calculated one from the Materials Project"}, "ground_state": {"method": "r²SCAN", "program": "our DFT code", "energy_above_hull_meV_per_atom": 17, "magnetic_order": "none"}, "notes_on_the_results": {"notes": ["The rest of the states lies in shells that aren't named, such as most elements' outer s, or in no orbital, as between the atoms. At the conduction-band bottom it is so large that the named shells are a poor description. Most metals' empty p shells aren't projected on, so their neighbours' counts and shares take in part of that weight.", "The remaining notes are on the crystal's structure and ground state.", "The crystal's relaxation began in space group P1 with 59 atoms in the primitive cell, and ended within 0.03 Å of the higher symmetry of space group I-4."]}, "run_times": {"this_property": ["Our DFT code, r²SCAN single point with density of states, 2 runs (59 atoms, 3×3×3 k-mesh, 7×7×7 k-mesh for the density of states): 12 to 14 min each on 16 vCPUs (AMD EPYC).", "Of these, the runs added for the analysis of the shells (methods run: r²SCAN) used 3.7 vCPU-hours.", "Of these, the runs added for the analysis of the band edges (methods run: r²SCAN) used 3.1 vCPU-hours.", "A calculation may also rest on runs that weren't added for it."]}}